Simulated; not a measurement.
{"formula": "Cu2InIrO6", "space_group": "C2/c", "property": "magnetocrystalline anisotropy and orbital moments", "method": {"name": "r²SCAN with spin–orbit coupling, by second variation with a local stand-in for r²SCAN's exchange–correlation kernel in the spins' response", "program": "dft", "known_error": "On insulators with first-row d³ or high-spin d⁵ ions in our tests, it missed the measured anisotropy by up to 0.35 meV per magnetic atom."}, "notes": ["These values belong to the calculated collinear order, which may well not be the real one, and another order would have others.", "The finest k-mesh has 1,568 points, with 134 empty bands and a smearing of 0.1 eV.", "An element's sites are numbered as they come in the structure.", "The remaining notes are on the crystal's structure and ground state.", "In our tests on ten oxides and oxychlorides of divalent Cu, the gap in r²SCAN with a U missed measured ones by 0.4 eV on average, and was from 1.0 too narrow to 0.4 too wide.", "r²SCAN+U can choose the wrong magnetic order, or give one to a crystal that really has none.", "Where Cu is beyond divalent, the gap and the moments can be false: r²SCAN with a U gave both to LaCuO₃, whose films are paramagnetic metals (Wang et al., arXiv:2504.07369, 2025)."], "caution": "Some of these results are doubtful; see the notes after them.", "values": {"anisotropy_constant_MJ_per_m3": null}, "structure": {"cell": {"a": 9.633, "b": 9.053, "c": 5.474, "beta": 96.96}, "sites": [["Cu", "8f", 0.1783, 0.0936, 0.2982], ["In", "4e", 0, 0.4105, 0.25], ["Ir", "4e", 0, 0.7747, 0.25], ["O", "8f", 0.1083, 0.2415, 0.0685], ["O", "8f", 0.1098, 0.3967, 0.6198], ["O", "8f", 0.1232, 0.0864, 0.6385]], "relaxed_in": "r²SCAN+U (U = 3 eV on Cu)", "starting_structure": "a calculated one from the Alexandria database"}, "ground_state": {"method": "r²SCAN+U", "program": "dft", "energy_above_hull_meV_per_atom": 139, "magnetic_order": "antiferromagnetic"}, "notes_on_the_results": {"notes": ["None of the figures below is given as a value, since r²SCAN loses the gap that the crystal has in its ground state.", "Spin–orbit coupling is added to the collinear state by second variation. In r²SCAN the spin moments within atomic spheres are Cu ±0.39, O1 ±0.07, O3 ±0.21 μB. This calculation leaves out the U, so its moments and gap differ from the ground state's.", "The easiest direction comes out as [−0.21 0 1]. Spins along b cost 3.28 meV per magnetic atom more, and along [1 0 0.83], the hardest, 3.66. The barrier between the first two is K = 8.88 MJ/m³, to within about 0.42 from the k-points and their smearing.", "Orbital moments within atomic spheres, in second variation, with the spins along [−0.21 0 1] and then along b, and positive where parallel to the atom's spin: Cu 0.055 and 0.029; O1 −0.002 and 0.000; O3 0.002 and 0.001 μB.", "In the calculated order, spins are parallel out to 3.22 Å, and opposed in all of the Cu–Cu pairs at 3.41 Å and in all at 3.75 Å. The real crystal's pattern can be another."]}, "run_times": {"this_property": ["r²SCAN single point with force-theorem magnetic anisotropy, 3 runs (20 atoms, spin-polarised): from 87 s (75 k-points) to 11 min (196 k-points, 1,568-point k-mesh for the non-self-consistent bands) on 16 vCPUs (AMD EPYC), summing to 16 min.", "pymatgen, Ewald sums of magnetic dipoles: 1 s on 4 vCPUs (AMD EPYC).", "Together these used 4.2 vCPU-hours."]}}